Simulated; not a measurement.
{"formula": "EuMn2As2", "space_group": "P-3m1", "property": "magnetic ordering temperature, exchange couplings and magnons", "method": {"name": "r²SCAN+U (U = 5.4 eV on Eu) linear response, with a classical Monte Carlo", "program": "The DFT code and UppASD 6.0.2", "known_error": "For each of ten metals of 3d elements in our tests, it gave too high an ordering temperature, by a factor of up to two, and for SrFeO₃ by four."}, "notes": ["The spins are turned slightly, with all the electrons free to relax, and the energy is mapped on E = −Σ J e·e over pairs of unit vectors, so a positive J favours parallel spins.", "The response is on a k-mesh of 972 points, with 62 empty bands and a smearing of 0.1 eV.", "The model leaves out anisotropy, which can hold a collinear order against a small gain.", "The Curie–Weiss temperature is much rougher than an ordering temperature, and can have the wrong sign where couplings compete.", "A coupling's neighbours are the number of such pairs that an atom of its first site has, on average.", "The remaining notes are on the crystal's structure and ground state.", "r²SCAN can make the volume of a compound of divalent Eu 5% too small.", "r²SCAN can give a metal moments that are too large, or that the real one lacks, and can choose the wrong order.", "r²SCAN's large moments on Mn made several metals' volumes over 5% too large in our tests."], "caution": "Some of these results are doubtful; see the notes after them.", "structure": {"cell": {"a": 4.256, "c": 7.079}, "sites": [["Eu", "1a", 0, 0, 0], ["Mn", "2d", "1/3", "2/3", 0.3804], ["As", "2d", "1/3", "2/3", 0.7361]], "relaxed_in": "r²SCAN", "starting_structure": "a calculated one from the Materials Project"}, "values": {"curie_temperature_K": null, "mean_field_temperature_K": null, "curie_weiss_temperature_K": -659, "model_keeps_the_order": false, "magnon_bandwidth_meV": null, "mean_spins_with_what_they_induce_μB": {"Eu": 7.02, "Mn": 4.59}, "chief_couplings": [{"pair": "Mn–Mn", "distance_Å": 2.98, "neighbours": 3, "spins": "opposed", "J_meV": -82.1}, {"pair": "Mn–Mn", "distance_Å": 4.26, "neighbours": 6, "spins": "parallel", "J_meV": -20.9}, {"pair": "Mn–Mn", "distance_Å": 5.2, "neighbours": 3, "spins": "opposed", "J_meV": -4.5}, {"pair": "Mn–Mn", "distance_Å": 7.29, "neighbours": 3, "spins": "opposed", "J_meV": -4.0}, {"pair": "Eu–Mn", "distance_Å": 3.65, "neighbours": 3, "spins": "parallel", "J_meV": 0.29}, {"pair": "Eu–Mn", "distance_Å": 3.65, "neighbours": 3, "spins": "opposed", "J_meV": -0.18}, {"pair": "Eu–Mn", "distance_Å": 5.03, "neighbours": 6, "spins": "half opposed", "J_meV": 3.5}, {"pair": "Eu–Mn", "distance_Å": 5.6, "neighbours": 6, "spins": "half opposed", "J_meV": 2.4}]}, "measured": ["The measured magnetic order of its Mn atoms is antiferromagnetic, with k = (0, 0, 0), at 6 K, by neutron diffraction, on a single crystal (Dahal et al., arXiv:1807.10968, 2018).", "The measured magnetic order of its Eu atoms is antiferromagnetic, with k = (0, 0, 1/2), at 6 K, by neutron diffraction, on a single crystal (Dahal et al., arXiv:1807.10968, 2018).", "The measured Néel temperature of its Mn atoms is 142 K, by heat capacity and susceptibility, on a single crystal (Anand and Johnston, arXiv:1606.03969, 2016).", "A real order can be non-collinear, or repeat over a longer distance than any of the few arrangements that are calculated."], "ground_state": {"method": "r²SCAN", "program": "dft", "energy_above_hull_meV_per_atom": 0, "magnetic_order": "ferrimagnetic", "kind_of_order_is_decided_in_this_method": false}, "notes_on_the_results": {"notes": ["In this calculation it has a gap of only 0.08 eV. That is judged on a k-mesh, between whose points so narrow a gap may close.", "All of one atom's couplings add up to: Eu +5.79, Mn +155 meV. In such a sum each counts as positive where it favours this order. The model fades them out between 7 and 14 Å, and each sum is of the faded ones, though the chief couplings are given whole. Pairs that the crystal's symmetry relates have different couplings in this order, which no Heisenberg model on a rigid lattice would give. One cause may be that the order strains the cell, so that the pairs' lengths differ from those listed by up to 0.02 Å. The couplings are therefore averaged, and then add up to: Eu +2.51, Mn +154 meV. In the model, parallel spins lie 181 meV per spin above this order, with the structure held.", "Cooled in UppASD, the model ends in a spiral or canted state, 0.73 meV per spin below this order. That gain is 1.4% of the cooled state's energy. In that state the Mn–Mn pairs at 2.98 Å that are opposed in this order have a mean cosine of −0.92, and the Mn–Mn pairs at 4.26 Å that are parallel in this order have a mean cosine of +0.81. That is for the averaged couplings. With those that were calculated, a small turn lowers this order's energy.", "In a classical Monte Carlo (UppASD) the cooled state orders at 120 K, against 595 K in mean field. Since that state isn't the collinear order that was calculated, neither of its temperatures is given as a value. Couplings from small turns may not hold so far from the calculated order, so they suggest only that turning some spins would lower it. In a ferrimagnet the Curie–Weiss temperature describes only the susceptibility far above the transition, and says little about the transition itself.", "The remaining notes are on the crystal's structure and ground state.", "The magnetic order is undecided, since the lowest states are too close to rank with confidence.", "In its magnetic order, a distortion shifts atoms by up to 0.02 Å, which is averaged out in the structure that is given.", "r²SCAN puts europium's filled 4f states too high, which often closes a gap, and then makes its magnetic order unreliable. In that functional the crystal's electrons nearly fill whole bands, so the real one may well be a semiconductor."]}, "run_times": {"this_property": ["r²SCAN+U single point (5 atoms, 196 k-points, spin-polarised, light settings): 15 s on 4 vCPUs (AMD EPYC).", "r²SCAN+U single point with exchange couplings (5 atoms, 972 k-points, spin-polarised): 16 min on 16 vCPUs (AMD EPYC).", "UppASD, classical Heisenberg Monte Carlo temperature scan with the model's ground state (3 spins and 474 couplings per cell, supercells of some thousands of spins): 34 s on 16 vCPUs (AMD EPYC).", "Together these used 4.3 vCPU-hours."]}}